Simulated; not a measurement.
{"formula": "Y3Al5O12", "space_group": "Ia-3d", "property": "a dopant's or impurity's charge states, levels and formation energy", "of": {"defect": "Rh on Y's site"}, "series": ["Guests on Y's site in Y3Al5O12 (Ia-3d)", "Rh on Y's site in different crystals"], "results": {"r²SCAN": {"method": {"name": "r²SCAN supercell at one k-point, searched from several starting structures in PBEsol, corrected for its size, and set against HSE06's band edges, with the energies of the states that are stable or nearly so from a larger supercell of 160 atoms", "program": "VASP 6.6.1 for the supercells and the alignment of the band edges, and our DFT code for the host's permittivities, gap in HSE06 and competing phases, with our own scripts for the search, the relaxations and the size correction", "known_error": "As it's run here, against 33 measured levels of 4d and 5d metals on a site (21 in Si or Ge), this method was 0.18 eV off on average, or 14% of the gap (35% at worst), and mostly too high, where guessing mid-gap is 26% off. Any that it didn't find in the gap (5) count as at its edge. That passed our mark. The tests of the method as it's run here weren't blind: the calculation, and our rules for which values count, were refined after results on those cases had been seen, though nothing was fitted to them. Formation energies were checked only for 8 interstitial 3d metals in Si, and were 0.43 eV (16%) from measured ones on average, and mostly too low.", "formation_energies": "They are VASP's, all lowered by 0.07 eV, which is our DFT code's difference from it on single points at a charge of −1, each with its own elements. That is because VASP's PAW files here are lighter."}, "values": {"host_band_gap_in_HSE06_eV": 6.25, "stable_charges": [2, 1, 0, -1, -2], "transition_levels": [{"charges": "+2/+1", "above_valence_band_eV": 0.92, "below_conduction_band_eV": 5.33}, {"charges": "+1/0", "above_valence_band_eV": 2.04, "below_conduction_band_eV": 4.21}, {"charges": "0/-1", "above_valence_band_eV": 3.07, "below_conduction_band_eV": 3.18}, {"charges": "-1/-2", "above_valence_band_eV": 4.69, "below_conduction_band_eV": 1.56}], "formation_energy_with_fermi_level_at_valence_band_top_eV": {"+2": -0.78, "+1": 0.14, "0": 2.18, "-1": 5.26, "-2": 9.95}, "formation_energy_with_fermi_level_in_mid_gap_eV": 2.13, "growth_for_these_energies": {"favours_the_defect": "most", "chemical_potentials_from_elements_at_0_K_eV": {"Rh": -0.69, "Y": -8.43}, "in_equilibrium_with": ["solid AlRhO₃ from our own calculations", "solid Al₂O₃ from the Materials Project"]}, "unpaired_electrons": {"+2": 0, "+1": 1, "0": 2, "-1": 3, "-2": 0}, "capture_of_a_carrier": {"charge_before": 0, "captures": "electron", "zero_phonon_line_eV": 3.18, "relaxation_energy_eV": 1.29, "mean_phonon_energy_meV": 65, "huang_rhys_factor": 19.9, "classical_barrier_to_nonradiative_capture_eV": 0.69, "emission_peak_if_radiative_eV": 1.89, "emission_width_at_300_K_eV": 0.74}}, "bader_charges": {"method": "Bader's partition of r²SCAN's density in our DFT code, on VASP's structures and spins, in units of e. They are usually much smaller than formal charges.", "by_the_cell's_charge": {"+2": {"guest": 1.68, "atom_that_it_replaces": 2.25, "nearest_neighbours": [{"element": "O", "count": 6, "mean_charge": -1.35, "in_the_perfect_crystal": -1.64}]}, "+1": {"guest": 1.58, "atom_that_it_replaces": 2.25, "nearest_neighbours": [{"element": "O", "count": 6, "mean_charge": -1.42, "in_the_perfect_crystal": -1.64}]}, "0": {"guest": 1.39, "atom_that_it_replaces": 2.25, "nearest_neighbours": [{"element": "O", "count": 6, "mean_charge": -1.51, "in_the_perfect_crystal": -1.64}]}, "−1": {"guest": 1.14, "atom_that_it_replaces": 2.25, "nearest_neighbours": [{"element": "O", "count": 8, "mean_charge": -1.6, "in_the_perfect_crystal": -1.64}]}, "−2": {"guest": 0.52, "atom_that_it_replaces": 2.25, "nearest_neighbours": [{"element": "O", "count": 4, "mean_charge": -1.55, "in_the_perfect_crystal": -1.64}]}}}, "second_code": {"method": "Our DFT code repeated the stable states in r²SCAN as single points on VASP's structures and spins, with its own PAW files and its own energies of the elements. It then searched each for a lower electronic state, with the spin free and the atoms held. The structures, the band edges, any change in a larger supercell and any hydrogen-like estimate are taken from the first calculation, so those aren't checked.", "levels_above_valence_band": {"(+2/+1)": {"VASP_eV": 0.92, "dft_eV": 0.94, "difference_as_percent_of_the_gap": 0.2}, "(+1/0)": {"VASP_eV": 2.04, "dft_eV": 2.06, "difference_as_percent_of_the_gap": 0.2}, "(0/−1)": {"VASP_eV": 3.07, "dft_eV": 3.06, "difference_as_percent_of_the_gap": -0.1}, "(−1/−2)": {"VASP_eV": 4.69, "dft_eV": 4.7, "difference_as_percent_of_the_gap": 0.1}}, "formation_energy_from_the_elements_in_mid_gap": {"VASP_eV": 9.94, "dft_eV": 9.87, "difference_as_percent": -0.7}, "search_by_charge": {"+2": "It found no state more than 0.05 eV lower.", "+1": "It found no state more than 0.05 eV lower.", "0": "It found no state more than 0.05 eV lower.", "−1": "It found no state more than 0.05 eV lower.", "−2": "It found no state more than 0.05 eV lower."}}, "g0w0": {"method": "Our DFT code ran G₀W₀ from r²SCAN, without spin–orbit coupling, on the host's own cell, with a k-mesh of 2×2×2, and on the defect's closed shells, with the supercell's 80 sites and one k-point. A closed shell's quasiparticle gives the level with the atoms held, and our own code corrects that for the cell's size, taking its charge as a point. VASP's energy of the relaxation that follows is added where an electron leaves, and subtracted where one arrives. A level that takes several electrons at once is the mean of its steps. These levels weren't converged in the cell's size or checked against measurements, and a d or f level can depend strongly on the functional from which G₀W₀ starts.", "host's_gap_eV": 7.38, "levels": {"(+2/+1)": {"r²SCAN's_level_as_percent_of_HSE06's_gap": 15, "G₀W₀'s_level_above_its_valence_band_eV": 1.25, "as_percent_of_its_gap": 17, "steps": [{"from_charge": 2, "to_charge": 1, "G₀W₀'s_level_with_the_atoms_held_eV": 2.22, "r²SCAN's_relaxation_energy_eV": 1.03, "change_in_a_larger_supercell_eV": 0.07}]}}}}, "HSE06": {"method": {"name": "HSE06 supercell at one k-point, with the atoms relaxed from where r²SCAN left them after a search in PBEsol, and also from where the other hybrid did, and corrected for its size, with r²SCAN's changes of energy in a larger supercell of 160 atoms", "program": "Our DFT code, after the semilocal runs in VASP 6.6.1, with our own scripts for the search, the relaxations and the size correction", "known_error": "As it's run here, against 33 measured levels of 4d and 5d metals on a site (21 in Si or Ge), this method was 0.12 eV off on average, or 10% of the gap (32% at worst), and mostly too high, where guessing mid-gap is 26% off. Any that it didn't find in the gap (6) count as at its edge. That passed our mark. The tests of the method as it's run here weren't blind: the calculation, and our rules for which values count, were refined after results on those cases had been seen, though nothing was fitted to them."}, "values": {"host_band_gap_eV": 6.28, "stable_charges": [2, 1, 0, -1, -2], "further_charges_may_be_stable": true, "transition_levels": [{"charges": "+2/+1", "above_valence_band_eV": 0.53, "below_conduction_band_eV": 5.75}, {"charges": "+1/0", "above_valence_band_eV": 1.8, "below_conduction_band_eV": 4.48}, {"charges": "0/-1", "above_valence_band_eV": 2.84, "below_conduction_band_eV": 3.44}, {"charges": "-1/-2", "above_valence_band_eV": 4.56, "below_conduction_band_eV": 1.73}], "capture_of_a_carrier": {"charge_before": 0, "captures": "electron", "zero_phonon_line_eV": 3.44, "relaxation_energy_eV": 1.5, "mean_phonon_energy_meV": 68, "huang_rhys_factor": 22.2, "classical_barrier_to_nonradiative_capture_eV": 0.63, "emission_peak_if_radiative_eV": 1.95, "emission_width_at_300_K_eV": 0.81}}}, "DD-RSH-CAM": {"method": {"name": "DD-RSH-CAM supercell at one k-point, with the atoms relaxed from where r²SCAN left them after a search in PBEsol, and also from where the other hybrid did, and corrected for its size, with r²SCAN's changes of energy in a larger supercell of 160 atoms", "program": "Our DFT code, after the semilocal runs in VASP 6.6.1, with our own scripts for the search, the relaxations and the size correction", "known_error": "As it's run here, against 31 measured levels of 4d and 5d metals on a site (21 in Si or Ge), this method was 0.17 eV off on average, or 13% of the gap (32% at worst), and mostly too high, where guessing mid-gap is 25% off. Any that it didn't find in the gap (6) count as at its edge. That passed our mark. It gave no value for 2 more. The tests of the method as it's run here weren't blind: the calculation, and our rules for which values count, were refined after results on those cases had been seen, though nothing was fitted to them."}, "values": {"host_band_gap_eV": 8.08, "stable_charges": [2, 1, 0, -1, -2, -3], "further_charges_may_be_stable": true, "transition_levels": [{"charges": "+2/+1", "above_valence_band_eV": 1.72, "below_conduction_band_eV": 6.36}, {"charges": "+1/0", "above_valence_band_eV": 2.51, "below_conduction_band_eV": 5.57}, {"charges": "0/-1", "above_valence_band_eV": 3.43, "below_conduction_band_eV": 4.65}, {"charges": "-1/-2", "above_valence_band_eV": 6.24, "below_conduction_band_eV": 1.84}, {"charges": "-2/-3", "above_valence_band_eV": 7.5, "below_conduction_band_eV": 0.58}]}}}, "formation_energy_from_the_elements_in_mid_gap": {"about": "The guest comes from its element at 0 K, and any atom that it replaces returns to its own, so no compound limits their chemical potentials. The Fermi level is in the middle of HSE06's gap, and each method has its own lowest charge there. The elements have r²SCAN's structures and magnetic orders in each method, but for weak moments and moves worth under 0.05 eV, and any change that r²SCAN found in a larger supercell is added in each. Unless it's noted otherwise, the r²SCAN and rev-vdW-DF2 values are VASP's, shifted by our DFT code's difference from it on single points in r²SCAN. The HSE06 value comes from the same code and supercells as its levels, with no dispersion forces. The rev-vdW-DF2 value comes from single points in VASP on r²SCAN's structures and spins, at each charge within 0.5 eV of the lowest in r²SCAN. HSE06's and rev-vdW-DF2's formation energies haven't been checked against measurements. The charge in mid-gap is −1 in r²SCAN, −1 in HSE06, 0 in rev-vdW-DF2. HSE06's value rests on elemental Rh and Y, and a hybrid is poorly suited to a metal with partly filled d bands.", "r²SCAN": {"program": "VASP, shifted towards our DFT code", "charge": -1, "energy_eV": 9.87}, "HSE06": {"program": "our DFT code", "charge": -1, "energy_eV": 9.29, "by_charge_with_fermi_level_at_valence_band_top_eV": {"+2": 7.25, "+1": 7.79, "0": 9.59, "−1": 12.43, "−2": 16.99}}, "rev-vdW-DF2": {"program": "VASP, shifted towards our DFT code", "charge": 0, "energy_eV": 9.94}, "agreement": {"on_the_sign": "they agree", "spread_eV": 0.65, "spread_as_percent_of_the_mean_size": 7}}, "explaining_quantities": {"about": "These are for the first supercell, and the charges that came out stable, except those whose energy is only an estimate. Each functional relaxes from the last one's structure, and stops once it's predicted to gain under 8 meV more (16 in r²SCAN, after its first step), so distances may be a few hundredths of an Å off its own minimum, or still the last one's. One k-point can split bonds that should be equal, by as much as 6% for a soft centre in a narrow gap, and so a splitting of that size doesn't show a real distortion. A guest's move off its site may be false too. Orbitals are Kohn–Sham ones at the supercell's one k-point, which misses the band edges, and count from that functional's own valence-band top with no correction for the cell's charge, so they aren't transition levels. The nearest atoms needn't all be bonded.", "host_band_edges_on_r²SCAN's_structure_with_the_mean_potentials_aligned": {"r²SCAN": {"valence_band_top_eV": 0.0, "conduction_band_bottom_eV": 5.12}, "HSE06": {"valence_band_top_eV": -0.83, "conduction_band_bottom_eV": 5.42}}, "host_static_permittivity_in_r²SCAN_principal_values": [11.2, 11.2, 11.2], "r²SCAN": {"moments_and_shares": "within VASP's atomic spheres", "nearest_atoms_of_the_replaced_atom_Å": {"O": [2.31, 2.31, 2.31, 2.31, 2.44, 2.44, 2.44, 2.44]}, "by_charge": {"+2": {"no_atom_moved_in_this_functional": true, "nearest_atoms_Å": {"O": [2.08, 2.1, 2.1, 2.11, 2.12, 2.12, 2.56, 2.73]}, "largest_move_of_a_host_atom_Å": 0.28, "the_cell's_moment_μB": 0, "highest_filled_orbital": {"eV": -0.05, "percent_on_the_guest": 21}, "lowest_empty_orbital": {"eV": 0.9, "percent_on_the_guest": 54}}, "+1": {"no_atom_moved_in_this_functional": true, "nearest_atoms_Å": {"O": [2.04, 2.04, 2.08, 2.08, 2.23, 2.23], "Al": [2.96, 2.96]}, "guest_off_its_site_Å": 0.45, "largest_move_of_a_host_atom_Å": 0.23, "the_cell's_moment_μB": 1, "moment_on_the_guest_μB": 0.71, "highest_filled_orbital": {"eV": 0.32, "percent_on_the_guest": 46}, "lowest_empty_orbital": {"eV": 1.42, "percent_on_the_guest": 68}}, "0": {"nearest_atoms_Å": {"O": [2.11, 2.12, 2.26, 2.28, 2.28, 2.3, 2.77, 2.79]}, "largest_move_of_a_host_atom_Å": 0.17, "the_cell's_moment_μB": 2, "moment_on_the_guest_μB": 1.59, "highest_filled_orbital": {"eV": 1.04, "percent_on_the_guest": 71}, "lowest_empty_orbital": {"eV": 2.52, "percent_on_the_guest": 60}}, "-1": {"no_atom_moved_in_this_functional": true, "nearest_atoms_Å": {"O": [2.35, 2.36, 2.36, 2.36, 2.41, 2.42, 2.6, 2.61]}, "guest_off_its_site_Å": 0.1, "largest_move_of_a_host_atom_Å": 0.09, "the_cell's_moment_μB": 3, "moment_on_the_guest_μB": 2.45, "highest_filled_orbital": {"eV": 1.8, "percent_on_the_guest": 80}, "lowest_empty_orbital": {"eV": 3.75, "percent_on_the_guest": 84}}, "-2": {"nearest_atoms_Å": {"O": [2.07, 2.07, 2.11, 2.11], "Y": [2.8, 2.8], "Al": [2.88, 2.88]}, "guest_off_its_site_Å": 1.01, "largest_move_of_a_host_atom_Å": 0.18, "the_cell's_moment_μB": 0, "highest_filled_orbital": {"eV": 2.89, "percent_on_the_guest": 89}, "lowest_empty_orbital": {"eV": 5.29, "percent_on_the_guest": 74}}}}, "HSE06": {"moments_and_shares": "Hirshfeld's and Voronoi's, in our DFT code", "nearest_atoms_of_the_replaced_atom_Å": {"O": [2.3, 2.3, 2.31, 2.31, 2.44, 2.44, 2.44, 2.44]}, "by_charge": {"+3": {"is_settled": false, "nearest_atoms_Å": {"O": [1.98, 2.03, 2.06, 2.08, 2.09, 2.29, 2.61, 2.79]}, "guest_off_its_site_Å": 0.45, "largest_move_of_a_host_atom_Å": 1.06, "the_cell's_moment_μB": 1, "moment_on_the_guest_μB": 0.72, "highest_filled_orbital": {"eV": 0.06, "percent_on_the_guest": 24}, "lowest_empty_orbital": {"eV": 2.51, "percent_on_the_guest": 64}}, "+2": {"nearest_atoms_Å": {"O": [2.01, 2.01, 2.03, 2.04, 2.06, 2.09, 2.76], "Al": [2.95]}, "guest_off_its_site_Å": 0.39, "largest_move_of_a_host_atom_Å": 0.41, "the_cell's_moment_μB": 0, "highest_filled_orbital": {"eV": -0.02, "percent_on_the_guest": 2}, "lowest_empty_orbital": {"eV": 1.98, "percent_on_the_guest": 50}}, "+1": {"nearest_atoms_Å": {"O": [2.0, 2.0, 2.05, 2.05, 2.2, 2.2], "Al": [2.95, 2.95]}, "guest_off_its_site_Å": 0.49, "the_cell's_moment_μB": 1, "moment_on_the_guest_μB": 0.71, "highest_filled_orbital": {"eV": 0.2, "percent_on_the_guest": 20}, "lowest_empty_orbital": {"eV": 2.74, "percent_on_the_guest": 64}}, "0": {"nearest_atoms_Å": {"O": [2.08, 2.08, 2.25, 2.26, 2.26, 2.27, 2.8, 2.81]}, "guest_off_its_site_Å": 0.28, "largest_move_of_a_host_atom_Å": 0.2, "the_cell's_moment_μB": 2, "moment_on_the_guest_μB": 1.55, "highest_filled_orbital": {"eV": 0.85, "percent_on_the_guest": 38}, "lowest_empty_orbital": {"eV": 3.98, "percent_on_the_guest": 55}}, "-1": {"nearest_atoms_Å": {"O": [2.33, 2.34, 2.35, 2.35, 2.42, 2.42, 2.59, 2.6]}, "guest_off_its_site_Å": 0.09, "largest_move_of_a_host_atom_Å": 0.09, "the_cell's_moment_μB": 3, "moment_on_the_guest_μB": 2.42, "highest_filled_orbital": {"eV": 1.64, "percent_on_the_guest": 42}, "lowest_empty_orbital": {"eV": 5.29, "percent_on_the_guest": 79}}, "-2": {"nearest_atoms_Å": {"O": [2.05, 2.05, 2.1, 2.1], "Y": [2.77, 2.77], "Al": [2.86, 2.86]}, "guest_off_its_site_Å": 1.05, "largest_move_of_a_host_atom_Å": 0.19, "the_cell's_moment_μB": 0, "highest_filled_orbital": {"eV": 2.71, "percent_on_the_guest": 80}, "lowest_empty_orbital": {"eV": 6.61, "percent_on_the_guest": 0}}}}, "DD-RSH-CAM": {"moments_and_shares": "Hirshfeld's and Voronoi's, in our DFT code", "nearest_atoms_of_the_replaced_atom_Å": {"O": [2.3, 2.3, 2.3, 2.3, 2.46, 2.46, 2.46, 2.46]}, "by_charge": {"+4": {"is_settled": false, "nearest_atoms_Å": {"O": [1.95, 1.98, 2.0, 2.02, 2.03, 2.29, 2.76], "Al": [2.81]}, "guest_off_its_site_Å": 0.53, "largest_move_of_a_host_atom_Å": 1.05, "the_cell's_moment_μB": 2, "moment_on_the_guest_μB": 0.82, "highest_filled_orbital": {"eV": -0.2, "percent_on_the_guest": 6}, "lowest_empty_orbital": {"eV": 4.1, "percent_on_the_guest": 32}}, "+3": {"is_settled": false, "nearest_atoms_Å": {"O": [1.95, 2.0, 2.03, 2.04, 2.06, 2.37, 2.72, 2.83]}, "guest_off_its_site_Å": 0.5, "largest_move_of_a_host_atom_Å": 1.08, "the_cell's_moment_μB": 1, "moment_on_the_guest_μB": 0.84, "highest_filled_orbital": {"eV": 0.07, "percent_on_the_guest": 8}, "lowest_empty_orbital": {"eV": 4.63, "percent_on_the_guest": 70}}, "+2": {"nearest_atoms_Å": {"O": [1.96, 1.96, 1.98, 2.05, 2.15, 2.28], "Al": [2.95, 2.97]}, "guest_off_its_site_Å": 0.56, "largest_move_of_a_host_atom_Å": 0.31, "the_cell's_moment_μB": 2, "moment_on_the_guest_μB": 0.8, "highest_filled_orbital": {"eV": 0.04, "percent_on_the_guest": 3}, "lowest_empty_orbital": {"eV": 4.3, "percent_on_the_guest": 12}}, "+1": {"nearest_atoms_Å": {"O": [1.97, 1.97, 2.03, 2.03, 2.2], "Al": [2.96, 2.96]}, "guest_off_its_site_Å": 0.54, "largest_move_of_a_host_atom_Å": 0.28, "the_cell's_moment_μB": 1, "moment_on_the_guest_μB": 0.81, "highest_filled_orbital": {"eV": 0.15, "percent_on_the_guest": 2}, "lowest_empty_orbital": {"eV": 4.79, "percent_on_the_guest": 69}}, "0": {"nearest_atoms_Å": {"O": [2.06, 2.07, 2.26, 2.26, 2.27, 2.27, 2.87, 2.88]}, "guest_off_its_site_Å": 0.31, "largest_move_of_a_host_atom_Å": 0.2, "the_cell's_moment_μB": 2, "moment_on_the_guest_μB": 1.68, "highest_filled_orbital": {"eV": 0.58, "percent_on_the_guest": 26}, "lowest_empty_orbital": {"eV": 5.61, "percent_on_the_guest": 55}}, "-1": {"nearest_atoms_Å": {"O": [2.32, 2.32, 2.34, 2.34, 2.45, 2.45, 2.61, 2.62]}, "guest_off_its_site_Å": 0.09, "largest_move_of_a_host_atom_Å": 0.09, "the_cell's_moment_μB": 3, "moment_on_the_guest_μB": 2.52, "highest_filled_orbital": {"eV": 1.31, "percent_on_the_guest": 32}, "lowest_empty_orbital": {"eV": 7.73, "percent_on_the_guest": 78}}, "-2": {"nearest_atoms_Å": {"O": [2.05, 2.06, 2.11, 2.11], "Y": [2.77, 2.77], "Al": [2.86, 2.86]}, "guest_off_its_site_Å": 1.04, "largest_move_of_a_host_atom_Å": 0.2, "the_cell's_moment_μB": 0, "highest_filled_orbital": {"eV": 2.78, "percent_on_the_guest": 74}, "lowest_empty_orbital": {"eV": 8.44, "percent_on_the_guest": 0}}, "-3": {"nearest_atoms_Å": {"O": [2.31, 2.31], "Y": [2.76, 2.76], "Al": [2.91, 2.91]}, "guest_off_its_site_Å": 0.93, "largest_move_of_a_host_atom_Å": 0.28, "the_cell's_moment_μB": 1, "moment_on_the_guest_μB": 0.99, "highest_filled_orbital": {"eV": 4.26, "percent_on_the_guest": 68}, "lowest_empty_orbital": {"eV": 8.44, "percent_on_the_guest": 0}}}}}, "structure": {"host": {"relaxed_in": "r²SCAN", "relaxed_by": "our DFT code", "cell": {"a": 12.01}, "sites": [["Y", "24c", 0.125, 0, 0.25], ["Al", "16a", 0, 0, 0], ["Al", "24d", 0.375, 0, 0.25], ["O", "96h", 0.0307, 0.0504, 0.649]], "starting_structure": "a measured one from the Crystallography Open Database"}, "defect_in_r²SCAN": {"supercell_vectors_Å": [[6.005, 6.005, -6.005], [6.005, 6.005, 6.005], [6.005, -6.005, -6.005]], "the_16_nearest_atoms_from_the_guest_by_charge_Å": {"+2": [["O", -0.27, 2.04, 0.27], ["O", 0.24, 0.25, 2.07], ["O", 1.71, 0.96, -0.75], ["O", 1.63, -1.25, 0.48], ["O", -1.68, 0.47, -1.21], ["O", -1.71, -0.8, 0.97], ["O", 0.26, -0.57, -2.48], ["O", -0.29, -2.66, -0.53], ["Al", 2.95, -0.2, -0.16], ["Al", -2.97, -0.21, -0.14], ["Al", 1.53, 2.83, -0.16], ["Al", -1.54, -0.21, 2.85], ["Al", -1.55, 2.76, 1.38], ["Al", 1.52, 1.34, 2.8], ["Al", -1.47, -0.21, -3.16], ["Al", 1.44, -3.24, -0.17]], "+1": [["O", -0.3, -2.01, -0.14], ["O", 0.3, -0.15, -2.02], ["O", -1.7, 0.84, -0.86], ["O", 1.7, -0.86, 0.84], ["O", -1.66, -0.32, 1.45], ["O", 1.66, 1.45, -0.32], ["Al", -2.92, 0.31, 0.34], ["Al", 2.92, 0.34, 0.31], ["O", -0.3, 2.86, 0.7], ["O", 0.3, 0.69, 2.87], ["Al", -1.53, 0.31, -2.71], ["Al", 1.53, -2.72, 0.31], ["Al", 1.56, -1.23, -2.69], ["Al", -1.56, -2.69, -1.23], ["O", 2.13, -2.35, -1.46], ["O", -2.13, -1.46, -2.34]], "0": [["O", -1.72, 0.76, -0.96], ["O", 1.72, -0.97, 0.78], ["O", -1.75, -0.48, 1.35], ["O", 1.77, 1.36, -0.47], ["O", 0.27, -0.24, -2.25], ["O", -0.28, -2.27, -0.23], ["O", -0.28, 2.7, 0.57], ["O", 0.28, 0.56, 2.72], ["Al", 2.94, 0.2, 0.18], ["Al", -2.94, 0.17, 0.21], ["Al", -1.49, 0.16, -2.82], ["Al", 1.49, -2.83, 0.17], ["Al", 1.52, -1.34, -2.83], ["Al", -1.52, -2.84, -1.34], ["Al", 1.46, 3.17, 0.2], ["Al", -1.46, 0.19, 3.18]], "-1": [["O", 1.9, -1.17, 0.73], ["O", -1.91, 0.74, -1.18], ["O", -1.89, -0.59, 1.29], ["O", 1.88, 1.3, -0.59], ["O", -0.26, -2.37, -0.33], ["O", 0.26, -0.32, -2.38], ["O", 0.27, 0.46, 2.54], ["O", -0.27, 2.56, 0.45], ["Al", 2.95, 0.08, 0.07], ["Al", -2.95, 0.08, 0.06], ["Al", 1.5, -2.92, 0.07], ["Al", -1.51, 0.08, -2.92], ["Al", -1.49, 0.08, 3.05], ["Al", 1.48, 3.06, 0.07], ["Al", -1.5, -2.92, -1.45], ["Al", 1.5, -1.44, -2.93]], "-2": [["O", 1.99, -0.57, -0.11], ["O", -1.99, 0.11, 0.57], ["O", -0.23, -1.76, -1.14], ["O", 0.23, 1.14, 1.76], ["Y", 1.45, -0.8, 2.26], ["Y", -1.45, -2.26, 0.8], ["Al", -1.54, 0.73, 2.32], ["Al", 1.54, -2.33, -0.73], ["O", 0.94, -2.74, 1.06], ["O", -0.94, -1.06, 2.74], ["Al", 2.95, 0.75, -0.74], ["Al", -2.95, 0.74, -0.75], ["O", -1.97, 1.39, -2.02], ["O", 1.98, 2.02, -1.39], ["O", -0.28, 3.29, -0.33], ["O", 0.28, 0.33, -3.29]]}}}, "notes": {"on all the methods": ["Charges from +4 to −4 were calculated, in a supercell of 80 atoms whose images lie 10.4 Å apart. There, at one mean-value k-point, away from Γ, VASP relaxed 124 defect structures with PBEsol, and then, with r²SCAN, the best at each charge that the defect held. A relaxation stops, often at its first step in the second functional, once it is predicted to gain under 4 meV more in the first or 8 meV in the second (16 after its first step), and that gain is counted. One that runs out of steps may have up to 50 meV left. The size correction (after Kumagai and Oba) uses a static permittivity of 11.2. Of the structures in PBEsol, 52 began from random distortions, at charges of +4, +2, +1, 0, −1, −2 and −3, and four of these came to no usable end. Where PBEsol left other forms near the best there, the lowest few were relaxed in r²SCAN too. Last, 17 in PBEsol began from the best structure of a nearby charge. That stage found no clearly lower state that is counted.", "An electron that might trap itself beside it wasn't sought.", "Only the nearest neighbours are listed, so longer bonds may be left out.", "Every value leaves out spin–orbit coupling, which in r²SCAN hardly changes the host's gap.", "The host was relaxed with its symmetry kept. On a coarser k-mesh that both codes took, VASP's gap with the supercell's PAW files differs from our DFT code's in HSE06 by +0.012 eV (+0.2%).", "DD-RSH-CAM's share of exact exchange comes from the electronic permittivity in r²SCAN, and wasn't made self-consistent. Fitted to the screening in the random-phase approximation on r²SCAN's bands, its inverse range is 1.45 Å⁻¹.", "The search can still miss a lower structure. In 91 settled defects of a random sample, twelve further random starting structures at each charge that they held lowered the least energy at some Fermi level by over 0.1 eV in 11, in r²SCAN's first supercell. The median of those falls was 0.4 eV (17% of the gap), and the largest 1.9 eV. Counting unstable charges too, 27 of 424 states fell by over 0.1 eV. This record's values include no such further random structures.", "To scale any error here, 0.1 eV is 1.6% of this crystal's gap in HSE06. The tests and other runs of ours that the methods' notes cite mostly used earlier builds of the programs."], "on r²SCAN": ["Aligned by the mean electrostatic potential, HSE06's valence-band top lies 0.83 eV below r²SCAN's, and its conduction-band bottom 0.31 eV above r²SCAN's, whose gap is 5.12 eV with the supercell's settings. Unless it is said below, a deep level stays put while those edges move, so its depth changes by that edge's shift.", "With r²SCAN, VASP also relaxed the states that are stable or nearly so in a larger supercell, of 160 atoms whose images lie 12.0 Å apart, and corrected them likewise. That changed their energies by −0.08 eV at +2, −0.02 eV at +1, 0.00 eV at 0, −0.02 eV at −1, −0.06 eV at −2 and −0.15 eV at −3. The results include those changes, while the structures and the relaxation that follows a capture are the first cell's. Any other charge takes the change of the nearest one that was repeated. Counting from the valence-band top, the first cell alone gave (+2/+1) at 0.86 eV; (+1/0) at 2.03 eV; (0/−1) at 3.09 eV; (−1/−2) at 4.74 eV.", "At a charge of 0, with two unpaired electrons and 76% of the atoms' spin on one Rh, it has 6 O at 2.11 to 2.30 Å, where Y had 8 O at 2.31 to 2.44 Å (of which 2 O are now 2.78 Å away), and lies 0.3 Å off the site. At a charge of −1, with three unpaired electrons and 82% of the atoms' spin on one Rh, it has 8 O at 2.35 to 2.61 Å, where Y had 8 O at 2.31 to 2.44 Å. At a charge of +1, with one unpaired electron and 71% of the atoms' spin on one Rh, it has 6 O at 2.04 to 2.23 Å, where Y had 8 O at 2.31 to 2.44 Å (of which 2 O are now 2.96 Å away), and lies 0.5 Å off the site. At a charge of +2, it has 7 O at 2.08 to 2.56 Å, where Y had 8 O at 2.31 to 2.44 Å (of which 1 O is now 2.73 Å away), and lies 0.3 Å off the site. At a charge of −2, it has 4 O at 2.07 to 2.11 Å, where Y had 8 O at 2.31 to 2.44 Å (of which 4 O are now 3.15 to 3.32 Å away), and lies 1.0 Å off the site.", "At a charge of +4 it or the atoms near it can rearrange, but the best such structure that was found misses being stable by 0.42 eV where it comes nearest: it has 7 O at 2.05 to 2.15 Å, where Y had 8 O at 2.31 to 2.44 Å (of which 1 O is now 2.79 Å away), and lies 0.3 Å off the site, and one O atom has moved 1.2 Å off its site, and two O have formed a bond of 1.48 Å.", "At a charge of 0 the defect can capture an electron from the conduction-band bottom, which frees 3.18 eV. The atoms then move, by 2.4 amu^½ Å in mass-weighted distance, and give 1.29 eV to phonons, so the emission peaks at 1.89 eV. Of that relaxation, 0.41 eV is the correction for the cell's size, mostly for the ions' polarisation beyond it. The motion and its forces are only those within the cell. By the forces that set off that motion, the phonons' mean energy is 65 meV, and so the Huang–Rhys factor is 20. That makes the band 0.68 eV wide at half its height in the cold, and 0.74 eV at 300 K. The two states' parabolas cross 0.69 eV up, which is the classical barrier to capture without light. Any error in HSE06's gap passes into these energies. Stiff modes rule the phonons' mean energy, so the Huang–Rhys factor is a lower bound. This isn't the light of a transition within Rh's own d or f shells, which wasn't calculated. The electron is taken from its band's edge, though by this method it first traps itself in this crystal, by perhaps 0.25 eV, which would lower the zero-phonon line by as much. In our tests of an earlier version of this method in GaN, emission peaks were 0.15 to 0.9 eV too low, or 4 to 26% of its gap.", "At a charge of −4 at least one starting structure didn't settle, or moved atoms too far out for this cell, and is left out. Where Rh has a partly filled d or f shell, its levels are less sure, since r²SCAN misplaces such a shell.", "With the Fermi level at the valence-band top, the formation energy is 23.51 eV at a charge of −4. By these runs that charge is never stable, and in a larger cell the defect may not keep it.", "O₂ is taken as no richer than at 1000 K and 1 bar, and all else is at 0 K. With the Fermi level less than 0.39 eV above the valence-band top, or less than 1.28 eV below the conduction-band bottom, its energy is below zero, so it would form until it had pushed the Fermi level back.", "The size correction reaches 3.1 eV in the first supercell, so the energy at a charge of +4, +3 and −3 is less sure. HSE06 often makes so wide a gap too narrow, by a few tenths of an eV or, in the widest, by over 2 eV, so levels may lie further from one edge or both than is given, and one just inside the true gap may be missed. The edges' error also passes into the formation energies of charged states, and of those with a shallow or localised carrier.", "The chemical potentials rest on energies at 0 K in r²SCAN, by our DFT code, of the elements, the host and any competing phases, each relaxed within its symmetry and searched for lower magnetic states in small cells. Those phases were picked from lists of known and predicted crystals by earlier calculations and learned potentials' estimates, so one may have been missed. Unmeasured cells that seem to be only the host with a little of the guest weren't counted.", "The formation energy depends only on the difference between the two chemical potentials, and other pairs may give the same.", "The potentials depend on a compound of which our lists have no measured structure. If it isn't really so stable, the defect would usually cost less."], "on HSE06": ["Our DFT code then relaxed the perfect cell and 13 of the defect's structures in HSE06, on the same lattice. The perfect cell's atoms moved by up to 0.01 Å, which gained 0.02 eV, and the defect's structures were given the same moves beforehand. The valence-band top and the gap of 6.28 eV are HSE06's by our DFT code for the crystal's own cell, whose atoms were relaxed likewise, but on a k-mesh and with its symmetry kept. That widened the gap by 0.03 eV.", "At a charge of +3, some of the holes are in a bond between the host's own O atoms. In HSE06 the lowest such bond that we found in the perfect crystal, calculated likewise, has its own level (+2/0) 0.34 eV above the valence-band top. The defect's state in HSE06 lies 0.18 eV higher than it would with such holes in such bonds far away (by that bond's energy in the first supercell), so they are taken as the host's, and that method counts no charge from +3 up. Whether a charge more positive than +2 is stable isn't known.", "At each structure's end our DFT code searched for a lower electronic state, with the net spin free. The atoms were held in that search, so it can miss a state that is lower only once they have moved. For the states that count it found none more than 0.03 eV lower.", "At a charge of +4 the defect was also relaxed from the structure and spin that it has in DD-RSH-CAM, which gave no clearly lower state that it holds tightly. At a charge of +2 the defect was also relaxed from the structure and spin that it has in DD-RSH-CAM, which gave no clearly lower state that it holds tightly.", "With r²SCAN, VASP also relaxed the states that are stable or nearly so in a larger supercell, of 160 atoms whose images lie 12.0 Å apart, and corrected them likewise. That changed their energies by −0.08 eV at +2, −0.02 eV at +1, 0.00 eV at 0, −0.02 eV at −1, −0.06 eV at −2 and −0.15 eV at −3. HSE06 wasn't run in that cell, and its energies at those charges are given the same changes. Any other charge takes the change of the nearest one that was repeated.", "As the Fermi level rises through the gap, the defect's charge seems to go from +3 to +2, then +1, then 0, then −1, then −2. (+3/+2) isn't settled, and came out 0.03 eV above the valence-band top and 6.26 eV below the conduction-band bottom. (+2/+1) lies 0.53 eV above the valence-band top and 5.75 eV below the conduction-band bottom. (+1/0) lies 1.80 eV above the valence-band top and 4.48 eV below the conduction-band bottom. (0/−1) lies 2.84 eV above the valence-band top and 3.44 eV below the conduction-band bottom. (−1/−2) lies 4.56 eV above the valence-band top and 1.73 eV below the conduction-band bottom.", "Counting from the valence-band top, the study from r²SCAN's energies, in HSE06's gap of 6.25 eV on r²SCAN's structure, has (+2/+1) at 0.92 eV; (+1/0) at 2.05 eV; (0/−1) at 3.07 eV; (−1/−2) at 4.69 eV.", "At a charge of 0, with two unpaired electrons and 75% of the atoms' spin on one Rh, it has 6 O at 2.08 to 2.27 Å, where Y had 8 O at 2.30 to 2.44 Å (of which 2 O are now 2.81 Å away), and lies 0.3 Å off the site. At a charge of +1, with one unpaired electron and 72% of the atoms' spin on one Rh, it has 6 O at 2.00 to 2.20 Å, where Y had 8 O at 2.30 to 2.44 Å (of which 2 O are now 3.00 Å away), and lies 0.5 Å off the site. At a charge of −1, with three unpaired electrons and 80% of the atoms' spin on one Rh, it has 8 O at 2.33 to 2.60 Å, where Y had 8 O at 2.30 to 2.44 Å. At a charge of +2, it has 6 O at 2.01 to 2.09 Å, where Y had 8 O at 2.30 to 2.44 Å (of which 2 O are now 2.76 to 2.96 Å away), and lies 0.4 Å off the site. At a charge of −2, it has 4 O at 2.05 to 2.10 Å, where Y had 8 O at 2.30 to 2.44 Å (of which 4 O are now 3.19 to 3.37 Å away), and lies 1.0 Å off the site.", "At a charge of +4 it can rearrange, but the best such structure that was found misses being stable by 0.17 eV where it comes nearest: it has 7 O at 2.02 to 2.12 Å, where Y had 8 O at 2.30 to 2.44 Å (of which 1 O is now 2.79 Å away), and lies 0.4 Å off the site, and one O atom has moved 1.2 Å off its site, and two O have formed a bond of 1.44 Å.", "The defect's own relaxation in HSE06 gained 0.10 eV at +4, 0.09 eV at +3, 0.14 eV at +2, 0.05 eV at +1, 0.02 eV at 0, 0.01 eV at −1, 0.02 eV at −2, 0.02 eV at −3 and 0.02 eV at −4.", "At a charge of 0 the defect can capture an electron from the conduction-band bottom, which frees 3.44 eV. The atoms then move, by 2.8 amu^½ Å in mass-weighted distance, and give 1.50 eV to phonons, so the emission peaks at 1.95 eV. Of that relaxation, 0.42 eV is the correction for the cell's size, mostly for the ions' polarisation beyond it. The motion and its forces are only those within the cell. By the forces that set off that motion, the phonons' mean energy is 68 meV, and so the Huang–Rhys factor is 22. That makes the band 0.75 eV wide at half its height in the cold, and 0.81 eV at 300 K. The two states' parabolas cross 0.63 eV up, which is the classical barrier to capture without light. Any error in HSE06's gap passes into these energies. Stiff modes rule the phonons' mean energy, so the Huang–Rhys factor is a lower bound. This isn't the light of a transition within Rh's own d or f shells, which wasn't calculated. This hybrid's light, as it's calculated here, wasn't checked against measurement.", "At a charge of −4 at least one starting structure didn't settle, or moved atoms too far out for this cell, and is left out. Where Rh has a partly filled d or f shell, its levels are less sure, since its starting structures and spins come from semilocal functionals, and a hybrid too can misplace such a shell. That near the valence-band top, and at so high a charge, (+3/+2) may not lie in the gap at all, given the error of the correction for the cell's size.", "HSE06 often makes so wide a gap too narrow, by a few tenths of an eV or, in the widest, by over 2 eV, so levels may lie further from one edge or both than is given, and one just inside the true gap may be missed."], "on DD-RSH-CAM": ["Our DFT code then relaxed the perfect cell and twelve of the defect's structures in DD-RSH-CAM, on the same lattice. The perfect cell's atoms moved by up to 0.02 Å, which gained 0.08 eV, and the defect's structures were given the same moves beforehand. The valence-band top and the gap of 8.08 eV are DD-RSH-CAM's by our DFT code for the crystal's own cell, whose atoms were relaxed likewise, but on a k-mesh and with its symmetry kept. That widened the gap by 0.01 eV. DD-RSH-CAM's share of exact exchange falls from 100% at short range to 29% at long range, which is the inverse of the crystal's electronic permittivity, and is half way between at 0.3 Å.", "At a charge of +3, some of the holes are in a bond between the host's own O atoms. In DD-RSH-CAM the lowest such bond that we found in the perfect crystal, calculated likewise, has its own level (+2/0) 1.56 eV above the valence-band top. The defect's state in DD-RSH-CAM lies 0.23 eV higher than it would with such holes in such bonds far away (by that bond's energy in the first supercell), so they are taken as the host's, and that method counts no charge from +3 up. Whether a charge more positive than +2 is stable isn't known.", "At each structure's end our DFT code searched for a lower electronic state, with the net spin free. The atoms were held in that search, so it can miss a state that is lower only once they have moved. For the states that count it found none more than 0.03 eV lower.", "At a charge of +2 the defect was also relaxed from the structure and spin that it has in HSE06, which gave no clearly lower state that it holds tightly.", "With r²SCAN, VASP also relaxed the states that are stable or nearly so in a larger supercell, of 160 atoms whose images lie 12.0 Å apart, and corrected them likewise. That changed their energies by −0.08 eV at +2, −0.02 eV at +1, 0.00 eV at 0, −0.02 eV at −1, −0.06 eV at −2 and −0.15 eV at −3. DD-RSH-CAM wasn't run in that cell, and its energies at those charges are given the same changes. Any other charge takes the change of the nearest one that was repeated.", "Counting from the valence-band top, the study from r²SCAN's energies, in HSE06's gap of 6.3 eV, has (+2/+1) at 0.92 eV; (+1/0) at 2.05 eV; (0/−1) at 3.07 eV; (−1/−2) at 4.69 eV. That puts (+2/+1) 5.33 eV, (+1/0) 4.21 eV, (0/−1) 3.18 eV and (−1/−2) 1.56 eV below HSE06's conduction-band bottom.", "At a charge of 0, with two unpaired electrons and 79% of the atoms' spin on one Rh, it has 6 O at 2.06 to 2.27 Å, where Y had 8 O at 2.30 to 2.46 Å (of which 2 O are now 2.88 Å away), and lies 0.3 Å off the site. At a charge of −1, with three unpaired electrons and 84% of the atoms' spin on one Rh, it has 8 O at 2.32 to 2.62 Å, where Y had 8 O at 2.30 to 2.46 Å. At a charge of +2, with two unpaired electrons and 80% of the atoms' spin on one O and one Rh, it has 6 O at 1.96 to 2.28 Å, where Y had 8 O at 2.30 to 2.46 Å (of which 2 O are now 3.05 to 3.24 Å away), and lies 0.6 Å off the site. At a charge of −2, it has 4 O at 2.05 to 2.11 Å, where Y had 8 O at 2.30 to 2.46 Å (of which 4 O are now 3.18 to 3.39 Å away), and lies 1.0 Å off the site.", "The defect's own relaxation in DD-RSH-CAM gained 0.87 eV at +4, 0.31 eV at +3, 0.93 eV at +2, 0.17 eV at +1, 0.05 eV at 0, 0.02 eV at −1, 0.03 eV at −2, 0.03 eV at −3 and 0.06 eV at −4.", "Of that relaxation, 0.43 eV is the correction for the cell's size, mostly for the ions' polarisation beyond it. The motion and its forces are only those within the cell. By the forces that set off that motion, the phonons' mean energy is 70 meV, and so the Huang–Rhys factor is 23. That makes the band 0.78 eV wide at half its height in the cold, and 0.83 eV at 300 K. The two states' parabolas cross 1.5 eV up, which is the classical barrier to capture without light. Any error in DD-RSH-CAM's gap passes into these energies. Stiff modes rule the phonons' mean energy, so the Huang–Rhys factor is a lower bound. This isn't the light of a transition within Rh's own d or f shells, which wasn't calculated. This hybrid's light, as it's calculated here, wasn't checked against measurement.", "At a charge of −4 at least one starting structure didn't settle, or moved atoms too far out for this cell, and is left out. Where Rh has a partly filled d or f shell, its levels are less sure, since its starting structures and spins come from semilocal functionals, and a hybrid too can misplace such a shell.", "In the study in r²SCAN, the last electron at a charge of −3 is bound hardly more deeply, if at all, than one that traps itself in the perfect crystal, which gains perhaps 0.25 eV with its self-interaction avoided. So it may belong or pass to the host, and that charge may not be stable. In our tests on oxides of Zn, Cd or main-group metals, DD-RSH-CAM's gap was usually wider than the measured one, in nine of them by 0.7 eV on average. So this gap may be too wide, and levels may lie nearer one edge or both than is given.", "The search can miss holes that are trapped on separate anions, and the hybrid was given a further start for them only where its notes say so, on one choice of atoms. So a state with several holes may lie lower than any here, by some tenths of an eV or more, which would move or add levels on the valence band's side.", "No charge more positive than +4 was calculated, though it may reach one, so a level may be missing, and the formation energy too high."]}, "run_times": ["HSE06 single point, with a search for lower states, in our DFT code, 2 runs (80 atoms): 205 to 441 s each on 8 vCPUs (AMD EPYC, Intel Xeon).", "HSE06 relaxation, with a search for lower states, in our DFT code, 14 runs (80 atoms): 130 to 3,102 s each on 8 vCPUs (AMD EPYC, Intel Xeon).", "HSE06 band edges of the host in our DFT code (80 atoms): 66 s on 16 vCPUs (AMD EPYC).", "HSE06 relaxation of the host's own cell in our DFT code (80 atoms): 94 s on 8 vCPUs (AMD EPYC).", "HSE06 band edges of the host in our DFT code (80 atoms): 434 s on 8 vCPUs (Intel Xeon).", "DD-RSH-CAM single point, with a search for lower states, in our DFT code, 2 runs (80 atoms): 325 to 795 s each on 8 vCPUs (AMD EPYC, Intel Xeon).", "DD-RSH-CAM relaxation, with a search for lower states, in our DFT code, 13 runs (80 atoms): 237 to 4,893 s each on 8 vCPUs (AMD EPYC, Intel Xeon).", "DD-RSH-CAM band edges of the host in our DFT code (80 atoms): 80 s on 16 vCPUs (AMD EPYC).", "DD-RSH-CAM relaxation of the host's own cell in our DFT code (80 atoms): 570 s on 8 vCPUs (Intel Xeon).", "DD-RSH-CAM band edges of the host in our DFT code (80 atoms): 540 s on 8 vCPUs (Intel Xeon).", "HSE06 single point of a reference in our DFT code, 2 runs (1 to 2 atoms): 18 to 32 s each on 8 vCPUs (AMD EPYC).", "r²SCAN single point, with a search for lower states, in our DFT code, 6 runs (80 atoms): 51 to 211 s each on 8 vCPUs (AMD EPYC, Intel Xeon).", "r²SCAN single point of a reference in our DFT code, 2 runs (1 to 2 atoms): 3 to 11 s each on 8 vCPUs (AMD EPYC, Intel Xeon).", "G₀W₀ of the host in our DFT code (80 atoms): 156 s on 16 vCPUs (Intel Xeon).", "G₀W₀ of a doped supercell in our DFT code (80 atoms): 73 s on 16 vCPUs (AMD EPYC)."]}